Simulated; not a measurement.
{"formula": "Ca6As2ON", "space_group": "P4/mmm", "property": "optical response and colour of a metal", "method": {"name": "r²SCAN", "program": "dft", "known_error": "In our tests on 21 metals, its reflectance near 633 nm missed the measured one by 4 percentage points in the median, but by 19 to 28 in copper, TiN and AuAl₂, and in an earlier test by 38 in VN."}, "notes": ["The spectrum is that of independent particles, without local fields or spin–orbit coupling. The free electrons' damping isn't calculated, but taken as 0.1 eV. The transitions between bands are smeared by 0.1 eV, and their lifetimes, which would smooth peaks and dips, are left out.", "A reflectance is a flat surface's at normal incidence, and the colour is that of its mirror reflection in daylight. They and ε are means over polarisations. The film is free-standing and has that mean ε, and the sunlight is AM1.5G. The sphere is far smaller than the wavelength, and a value for a range is a mean over photon energy. The dip is the lowest clear local minimum from 390 to 750 nm, and its place is only rough.", "The lowest plasmon is taken as the first energy at which ε₁ rises through zero with an ε₂ under 2, or under 5 if that zero is sharp. The strongest peak of energy loss can lie far higher. Over 8 eV ε₁ often grazes zero, so the plasmon can be many eV wide, and another zero could have counted. Its energy hasn't been tested against measurement."], "values": {"unscreened_plasma_energy_of_free_electrons_eV": 2.71, "least_unscreened_plasma_energy_over_polarisations_eV": 2.43, "polarisation_of_plasmon_and_onset": "across c", "lowest_plasmon_eV": 9.34, "interband_onset_eV": null, "reflectance_percent": {"450 nm": 25, "550 nm": 18, "633 nm": 11, "650 nm": 9}, "permittivity_at_633_nm": {"ε1": 3.8, "ε2": 0.39}, "dip_in_reflectance": {"wavelength_nm": 730, "reflectance_percent": 6}, "interband_ε2": {"0.5 eV": 18, "0.75 eV": 5.6, "1 eV": 4.6, "1.25 eV": 3.5, "1.5 eV": 1.7, "2 eV": 0.24, "3 eV": 3.8, "5 eV": 9.7}, "colour_CIELAB": {"L*": 48, "a*": -6, "b*": -15, "C*": 16}, "sunlight_absorbed_by_an_opaque_piece_percent": 71, "daylight_through_a_10_nm_film_percent": 88, "width_of_hyperbolic_range_eV": 0.0, "absorption_of_a_small_sphere_in_water_um2_per_um3": {"400 to 700 nm": 3.1, "700 to 1350 nm": 19}, "mean_interband_ε2_from_800_to_2500_nm": 5.5}, "structure": {"cell": {"a": 4.703, "c": 9.415}, "sites": [["Ca", "2e", 0, 0.5, 0.5], ["Ca", "2f", 0, 0.5, 0], ["Ca", "2g", 0, 0, 0.2533], ["As", "2h", 0.5, 0.5, 0.2395], ["O", "1a", 0, 0, 0], ["N", "1b", 0, 0, 0.5]], "relaxed_in": "r²SCAN", "starting_structure": "a calculated one from the Alexandria database"}, "ground_state": {"method": "r²SCAN", "program": "dft", "energy_above_hull_meV_per_atom": 102, "magnetic_order": "none"}, "notes_on_the_results": {"notes": ["The free electrons' plasma energy is 2.71 eV (2.8 across c and 2.4 along c). The plasmon is given for light polarised across c, where the crystal conducts best. That polarisation's ε₁ first rises through zero at 1.45 eV, but with an ε₂ of 2.1 that is too damped to count as a plasmon. With such a loss a zero counts only if its width is under a fifth of its energy, and this one's width is 0.42 eV. The lowest zero that is sharp, or has little loss, is the plasmon at 9.34 eV.", "Up to 8 eV, the mean ε₂ of the transitions between bands has a local peak of 12 at 4.6 eV. For light polarised across c, the ε₂ of the transitions between bands is already over 1 at 0.3 eV, the lowest energy that is looked at, so no onset is given. But it falls under 1 higher up. Counting only energies below 5 eV, it stays there longest from 1.69 eV, and that stretch ends at 2.48 eV. A clear window, in which it stays under 1 just above the plasmon, is looked for only where the plasmon lies under 5 eV.", "Between 0.5 and 5 eV, a small sphere of it in water absorbs with its most prominent peak at 1.30 eV, where its cross-section for each volume is 27 μm² per μm³ and ε is −1.3 + 3.2i for the polarisation that absorbs most. By 5 eV that cross-section has risen further, to 50. The sphere's plasmon needs ε₁ near −3.5 and a small ε₂.", "From 4.74 eV to 4.88 eV, ε₁ is negative for one polarisation and positive for another, and that is the widest of several such stretches. But to count as hyperbolic it has to be larger in size than ε₂ in both, and no such range is 0.05 eV wide. Within that stretch it comes nearest at 4.82 eV, where ε is 1.4 + 12i across c and −1.3 + 10i along c."]}, "run_times": {"this_property": ["r²SCAN single point with independent-particle optics (10 atoms, 294 k-points, 147-point k-mesh for the optics, 144 bands, k·p interpolation between the k-points): 67 s on 4 vCPUs (AMD EPYC)."]}}